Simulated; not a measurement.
{"formula": "Na3ZnB5O10", "space_group": "P2_1/c", "property": "refractive index and optical absorption", "method": {"name": "r²SCAN by independent particles, moved to HSE06's gap, without excitons, local fields, phonons or spin–orbit coupling", "program": "dft", "known_error": "In our tests on 54 crystals with direct gaps over 1.2 eV, it missed the refractive index measured below the gap by 3% on average, while Abbe numbers were about a quarter too high, and absorption near the edge was often only half the measured."}, "notes": ["The onsets share the error of HSE06's gap. In our tests on 19 crystals other than halides to which it gave over 6 eV, HSE06 missed the measured gap, mostly an edge of absorption, by 0.65 eV on average, and was usually too narrow.", "The remaining notes are on the crystal's structure and ground state.", "The gap in r²SCAN is typically 20 to 30% too narrow, by our tests."], "structure": {"cell": {"a": 6.505, "b": 18.164, "c": 7.9, "beta": 114.22}, "sites": [["Na", "4e", 0.1291, 0.0694, 0.3428], ["Na", "4e", 0.1674, 0.0803, 0.8918], ["Na", "4e", 0.2948, 0.741, 0.4201], ["Zn", "4e", 0.3566, 0.5959, 0.1978], ["B", "4e", 0.0503, 0.1952, 0.5015], ["B", "4e", 0.2956, 0.2032, 0.1698], ["B", "4e", 0.3171, 0.5768, 0.8414], ["B", "4e", 0.3274, 0.5714, 0.5357], ["B", "4e", 0.4374, 0.1658, 0.7292], ["O", "4e", 0.0863, 0.229, 0.0407], ["O", "4e", 0.126, 0.674, 0.1491], ["O", "4e", 0.1998, 0.1455, 0.6235], ["O", "4e", 0.2436, 0.5455, 0.6626], ["O", "4e", 0.2588, 0.5434, 0.9652], ["O", "4e", 0.2603, 0.5402, 0.3683], ["O", "4e", 0.3301, 0.1304, 0.1953], ["O", "4e", 0.4319, 0.6425, 0.8751], ["O", "4e", 0.4607, 0.2455, 0.7586], ["O", "4e", 0.477, 0.6298, 0.5881]], "relaxed_in": "r²SCAN", "starting_structure": "a calculated one from the Materials Project"}, "values": {"refractive_index_at_long_wavelengths": 1.54, "electronic_permittivity": 2.38, "refractive_index_at_589_nm": 1.55, "refractive_index_at_589_nm_by_polarisation": {"at 22° from a": 1.54, "along b": 1.56, "at 46° from c": 1.56}, "birefringence_at_long_wavelengths": 0.028, "birefringence_at_589_nm": 0.029, "abbe_number": 71, "onset_of_direct_absorption_at_1_per_μm_eV": 6.52, "onset_above_band_gap_eV": 0.26, "onset_of_direct_absorption_at_10_per_μm_eV": 8.13, "direct_absorption_at_589_nm_per_μm": 0, "efficiency_of_an_ideal_solar_cell_0.5_μm_thick_by_direct_absorption_percent": 0.0}, "ground_state": {"method": "r²SCAN", "program": "dft", "energy_above_hull_meV_per_atom": 0, "magnetic_order": "none"}, "notes_on_the_results": {"notes": ["Every transition is moved up by 1.27 eV, which makes the least direct gap 6.31 eV, as in HSE06. The band gap in HSE06 is 6.26 eV, and without phonons nothing is absorbed between the two.", "The transition across r²SCAN's least direct gap, at Γ, is weak: its Kane energy 2|p|²/m is 0.46 eV, as a mean over polarisations. The first transition at that point whose mean Kane energy is 1 eV or more lies 0.98 eV higher.", "Some polarisation reaches 1 per μm at 6.34 eV, and at 6.61 eV all of them do, a spread of 0.26 eV. The first polarisation lies along b and the last perpendicular to the bc plane, 90° apart.", "Up to 13 eV, the mean ε₂, smoothed by 0.1 eV, has a peak of 2.0 at 10.3 eV."]}, "run_times": {"this_property": ["HSE06 single point with band energies (76 atoms, 9 k-points, bands at 8 k-points): 43 s on 32 vCPUs (AMD EPYC).", "r²SCAN single point with independent-particle optics (76 atoms, 24 k-points, 12-point k-mesh for the optics, 424 bands, k·p interpolation between the k-points): 78 s on 16 vCPUs (AMD EPYC).", "r²SCAN single point with independent-particle optics (76 atoms, 24 k-points, 1 k-point for the optics, 129 empty bands): 78 s on 16 vCPUs (AMD EPYC).", "Together these used 65 vCPU-minutes."]}}